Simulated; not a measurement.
{"formula": "Ti6FeP2", "space_group": "P-62m", "property": "Bader charges", "method": {"name": "r²SCAN, with Bader's analysis of the density", "program": "our DFT code", "known_error": "In our tests on over 100 crystals, our DFT code's and VASP's mean charges of an element differed by 0.01 e in the median, and by about 0.3 e at most, in perchlorates, where our DFT code's match a calculation with all the electrons."}, "notes": ["Sites are numbered by element in the order of the structure's list, and are given only where an element's atoms differ by 0.05 e or more.", "A Bader charge is not an oxidation state: in a salt it's usually smaller, and in an alloy it also counts how the atoms share the space.", "Our own script averages the atoms' charges, and gives any maximum of the density on a bond between two like atoms of a non-metal or metalloid to those atoms.", "Electrons between the atoms, as in an electride, count as an atom's unless the density has a maximum there.", "The remaining notes are on the crystal's structure and ground state.", "r²SCAN puts the magnetic metals Cr, Fe and Co too low in energy beside many of their compounds, so one that has been made can seem unstable, most of all where that element is among its competing phases.", "r²SCAN can give a metal moments that are too large, or that the real one lacks, and can choose the wrong order."], "caution": "The crystal's structure or ground state is in some doubt; see the notes after the results.", "structure": {"cell": {"a": 6.826, "c": 3.277}, "sites": [["Ti", "3f", 0.4147, 0, 0], ["Ti", "3g", 0.7467, 0, 0.5], ["Fe", "1a", 0, 0, 0], ["P", "2d", "1/3", "2/3", 0.5]], "relaxed_in": "r²SCAN", "starting_structure": "a calculated one from the Alexandria database"}, "values": {"mean_charges_e": {"Ti": 1.06, "Fe": -2.33, "P": -2.03}, "charges_of_unlike_sites_e": {"Ti1": 1.1, "Ti2": 1.03}, "mean_basin_volumes_Å3": {"Ti": 11.4, "Fe": 20.6, "P": 21.6}}, "ground_state": {"method": "r²SCAN", "program": "our DFT code", "energy_above_hull_meV_per_atom": 84, "magnetic_order": "antiferromagnetic", "kind_of_order_is_decided_in_this_method": false}, "notes_on_the_results": {"notes": ["The remaining notes are on the crystal's structure and ground state.", "The magnetic order is undecided, since the lowest states are too close to rank with confidence."]}, "run_times": {"this_property": ["Our DFT code, r²SCAN single point with Bader charges (18 atoms, 512 k-points, spin-polarised): 2.4 min on 16 vCPUs (AMD EPYC)."]}}